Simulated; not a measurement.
{"formula": "La6In2Ge", "space_group": "P-62m", "property": "relaxed structure and formation energy", "method": {"name": "r²SCAN", "program": "dft", "known_error": "On alloys and other crystals with few anions or none in our tests, it missed measured formation enthalpies by 0.05 eV per atom and volumes by 1.5% on average. Its competing phases and elements may have used any of our builds. Put on one zero, their energies agreed within 0.13 meV per atom in nine of ten, but about one magnetic run in fifty ended in another state."}, "notes": ["A learned potential took the relaxation's first steps, and DFT finished it. No distortion of lower symmetry was looked for, except any that an order of spins or orbitals brings, so the crystal may be unstable against one.", "The hull is built from a list of measured and predicted phases of these elements, in the same method. Most of those were relaxed by a learned potential and then loosely by DFT, which in a few left the potential's cell as it was.", "The states at the Fermi level are averaged over about 0.1 eV.", "A label such as La1 counts that element's sites, in the structure's order.", "The formation energy is relative to double hcp La, tetragonal In and diamond Ge.", "Our list of phases has no other structure of this formula, so none was compared.", "r²SCAN can give a metal moments that are too large, or that the real one lacks, and can choose the wrong order."], "structure": {"cell": {"a": 8.71, "c": 4.565}, "sites": [["La", "3f", 0.2538, 0, 0], ["La", "3g", 0.6025, 0, 0.5], ["In", "2c", "1/3", "2/3", 0], ["Ge", "1b", 0, 0, 0.5]], "relaxed_in": "r²SCAN", "before_relaxation": {"source": "a calculated one from the Alexandria database", "space_group": "P-62m", "cell": {"a": 8.679, "c": 4.497}, "sites": [["La", "3f", 0.2559, 0, 0], ["La", "3g", 0.6042, 0, 0.5], ["In", "2c", "1/3", "2/3", 0], ["Ge", "1b", 0, 0, 0.5]]}}, "values": {"formation_energy_eV_per_atom": -0.578, "energy_above_hull_meV_per_atom": 11, "cohesive_energy_eV_per_atom": 4.16, "band_gap_eV": 0.0, "states_at_fermi_level_per_eV_per_atom": 0.73, "unenhanced_sommerfeld_coefficient_mJ_per_K2_per_mol_of_atoms": 1.71, "density_g_per_cm3": 6.29, "volume_Å3_per_atom": 33.33, "magnetic_order": "ferromagnetic", "kind_of_order_is_decided_in_this_method": true, "net_moment_μB_per_formula_unit": 4.17, "dimensions_of_bonding": 3, "is_polar": false, "nearest_neighbours_Å": {"La–Ge": 3.18, "La–In": 3.3}, "neighbours": {"La1": "2 Ge at 3.18 Å, 2 In at 3.30 Å and 8 La (6 at 3.80 and 2 at 3.83 Å)", "La2": "1 Ge at 3.46 Å, 4 In at 3.51 Å and 6 La at 3.80 Å", "In": "9 La (3 at 3.30 and 6 at 3.51 Å)", "Ge": "9 La (6 at 3.18 and 3 at 3.46 Å) [tricapped trigonal prism]"}, "lowest_mixture_of_other_formulas": [{"formula": "La3In", "space_group": "P6_3/mmc", "share_of_atoms": 0.444, "formation_energy_eV_per_atom": -0.392, "structure_is_by_analogy": true}, {"formula": "La5In3", "space_group": "I4/mcm", "share_of_atoms": 0.296, "formation_energy_eV_per_atom": -0.547, "structure_is_by_analogy": true}, {"formula": "La4Ge3", "space_group": "I-43d", "share_of_atoms": 0.259, "formation_energy_eV_per_atom": -0.974, "structure_is_by_analogy": true}], "energy_above_that_mixture_meV_per_atom": 11}, "notes_on_the_results": {"notes": ["The La₃In in the mixture lies 6 meV per atom below a measured form, which is in space group Pm-3m (COD 1538828)."]}, "run_times": {"relaxation_and_ground_state": ["The learned potential PET-MAD, first guess at the structure, which DFT may not use (9 atoms): 14 s on 4 vCPUs (AMD EPYC).", "r²SCAN single point, 6 runs (9 atoms): from 12 s (128 k-points, light settings) to 57 s (128 k-points, spin-polarised, light settings) on 4 vCPUs (AMD EPYC), summing to 3.4 min.", "r²SCAN single point, 4 runs (spin-polarised): from 21 s (18 atoms, 4×4×4 k-mesh, light settings) to 39 s (18 atoms, 64 k-points, light settings) on 16 vCPUs (AMD EPYC), summing to 2.1 min.", "r²SCAN relaxation, 4 runs (spin-polarised): from 24 s (9 atoms, 200 k-points, 4 steps) to 3.5 min (18 atoms, 6×6×6 k-mesh, 2 steps) on 16 vCPUs, summing to 6.1 min.", "r²SCAN single point (9 atoms, 128 k-points, spin-polarised, light settings): 4.8 min on 4 vCPUs (AMD EPYC).", "r²SCAN single point with band energies (9 atoms, 432 k-points, bands at 98 k-points, spin-polarised): 48 s on 16 vCPUs (AMD EPYC).", "Together these used 2.9 vCPU-hours."]}}